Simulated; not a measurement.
{"formula": "C16H32CoN2O16P4", "space_group": "P-1", "property": "relaxed structure and formation energy", "method": {"name": "r²SCAN+rVV10", "program": "dft", "known_error": "On molecular and organic crystals with hydrogen in our tests, none with a Hubbard U, it put 14 formation energies 0.1 eV per atom below their measured enthalpies, and made volumes 5% too small, on average. Its competing phases and elements may have used any of our builds. Put on one zero, their energies agreed within 0.13 meV per atom in nine of ten, but about one magnetic run in fifty ended in another state."}, "notes": ["The hull is built from a list of measured and predicted phases of these elements, in the same method. Most of those were relaxed by a learned potential and then loosely by DFT, which in a few left the potential's cell as it was.", "In our tests the cohesive energies of 22 transition metals missed by 0.4 eV per atom on average, and a compound carries its elements' errors in proportion.", "The formation energy leaves out zero-point energy, which matters with so much hydrogen, and in our tests those of compounds rich in N–H bonds lay 0.06 to 0.19 eV per atom below their measured enthalpies.", "The cohesive energy is relative to free atoms, and not to free molecules.", "An organic compound can lie far above the hull and still keep, since its bonds change only over high barriers.", "The groups are judged by their atoms' distances, and leave out bonds to metals.", "A label such as H1 counts that element's sites, in the structure's order.", "Our list of phases has no other structure of this formula, so none was compared.", "Without a U, the gap in r²SCAN+rVV10 of a compound with moments on an open d shell can be several times too narrow.", "r²SCAN+rVV10 can choose the wrong magnetic order, or give one to a crystal that really has none."], "caution": "Some of these results are doubtful; see the notes after them.", "structure": {"cell": {"a": 7.213, "b": 7.599, "c": 13.131, "alpha": 82.96, "beta": 75.68, "gamma": 73.53}, "sites": [["N", "2i", 0.1271, 0.7123, 0.237], ["H", "2i", -0.0044, 0.2834, 0.3486], ["H", "2i", 0.023, 0.8094, 0.2049], ["H", "2i", 0.0944, 0.5206, 0.8746], ["H", "2i", 0.1274, 0.5867, 0.2126], ["H", "2i", 0.1765, 0.9563, 0.7128], ["H", "2i", 0.24, 0.0744, 0.4405], ["H", "2i", 0.2482, 0.6638, 0.9622], ["H", "2i", 0.264, 0.7369, 0.2017], ["H", "2i", 0.2998, 0.5012, 0.5511], ["H", "2i", 0.3103, 0.1234, 0.6816], ["H", "2i", 0.351, 0.9543, 0.5918], ["H", "2i", 0.3782, 0.7861, 0.9798], ["H", "2i", 0.3617, 0.3755, 0.2941], ["H", "2i", 0.4068, -0.007, 0.199], ["H", "2i", 0.4835, 0.3651, 0.3959], ["H", "2i", 0.5088, 0.5275, 0.2882], ["Co", "1a", 0, 0, 0], ["C", "2i", 0.0286, 0.7167, 0.5666], ["C", "2i", 0.0894, 0.7155, 0.3516], ["C", "2i", 0.0826, 0.1656, 0.5941], ["C", "2i", 0.1093, 0.1668, 0.4851], ["C", "2i", 0.1954, 0.5971, 0.5104], ["C", "2i", 0.2292, 0.5937, 0.4015], ["C", "2i", 0.2373, 0.0435, 0.6482], ["C", "2i", 0.405, 0.459, 0.3415], ["P", "2i", 0.1966, 0.2087, 0.1338], ["P", "2i", 0.31, 0.2573, 0.9054], ["O", "2i", 0.0709, 0.0872, 0.1249], ["O", "2i", 0.089, 0.4043, 0.1601], ["O", "2i", 0.1585, 0.1628, 0.8973], ["O", "2i", 0.2265, 0.4715, 0.8999], ["O", "2i", 0.2456, 0.7689, 0.999], ["O", "2i", 0.3349, 0.128, 0.2114], ["O", "2i", 0.3573, 0.2124, 0.0217], ["O", "2i", 0.4918, 0.7969, 0.1694]], "relaxed_in": "r²SCAN+rVV10", "before_relaxation": {"source": "a measured one from the Crystallography Open Database", "space_group": "P-1", "cell": {"a": 7.32, "b": 7.584, "c": 13.413, "alpha": 85.35, "beta": 75.56, "gamma": 74.42}, "sites": [["N", "2i", 0.1319, 0.7283, 0.2342], ["H", "2i", 0.021, 0.268, 0.3702], ["H", "2i", 0.0423, 0.8151, 0.2115], ["H", "2i", 0.127, 0.4903, 0.8778], ["H", "2i", 0.1325, 0.6196, 0.2135], ["H", "2i", 0.1715, 0.9726, 0.71], ["H", "2i", 0.2416, 0.0865, 0.4543], ["H", "2i", 0.248, 0.678, 0.962], ["H", "2i", 0.2489, 0.7492, 0.2092], ["H", "2i", 0.2636, 0.543, 0.5382], ["H", "2i", 0.3042, 0.109, 0.6783], ["H", "2i", 0.3302, 0.9477, 0.6057], ["H", "2i", 0.365, 0.791, 0.977], ["H", "2i", 0.3727, 0.4198, 0.2898], ["H", "2i", 0.3794, 0.0361, 0.1937], ["H", "2i", 0.4636, 0.4039, 0.3853], ["H", "2i", 0.4923, 0.5569, 0.3015], ["Co", "1a", 0, 0, 0], ["C", "2i", 0.0051, 0.7305, 0.5583], ["C", "2i", 0.0857, 0.73, 0.3476], ["C", "2i", 0.0902, 0.1569, 0.5994], ["C", "2i", 0.126, 0.1602, 0.4922], ["C", "2i", 0.1762, 0.618, 0.5032], ["C", "2i", 0.2202, 0.6148, 0.3962], ["C", "2i", 0.2374, 0.0355, 0.6532], ["C", "2i", 0.4037, 0.4874, 0.3379], ["P", "2i", 0.1913, 0.2208, 0.1307], ["P", "2i", 0.3052, 0.2547, 0.9067], ["O", "2i", 0.0727, 0.0931, 0.1224], ["O", "2i", 0.0808, 0.4121, 0.1621], ["O", "2i", 0.1535, 0.1611, 0.9005], ["O", "2i", 0.2321, 0.4654, 0.8939], ["O", "2i", 0.2487, 0.773, 0.9918], ["O", "2i", 0.3322, 0.1463, 0.2025], ["O", "2i", 0.343, 0.2284, 0.0209], ["O", "2i", 0.4971, 0.812, 0.1636]]}}, "values": {"formation_energy_eV_per_atom": -0.807, "energy_above_hull_meV_per_atom": 71, "cohesive_energy_eV_per_atom": 4.64, "band_gap_eV": 1.97, "gap_is_direct": true, "least_direct_gap_eV": 1.97, "density_g_per_cm3": 1.72, "volume_Å3_per_atom": 9.4, "magnetic_order": "ferromagnetic", "kind_of_order_is_decided_in_this_method": false, "net_moment_μB_per_formula_unit": 3.0, "covalent_groups_of_non_metals_per_formula_unit": {"C8H12N": 2, "H2P2O7": 2, "H2O": 2}, "dimensions_of_bonding": 0, "is_polar": false, "nearest_neighbours_Å": {"H–O": 0.97, "N–H": 1.03, "H–C": 1.08, "C–C": 1.39, "P–O": 1.5, "Co–O": 2.06}, "neighbours": {"N": "3 H (1 at 1.03 and 2 at 1.04 Å) and 1 C at 1.46 Å", "H1, H5, H6, H9, H10, H11, H13, H15 and H16": "1 C at 1.08 to 1.10 Å", "H2": "1 N at 1.03 Å, facing 1 O at 2.05 Å (N–H···O 141°)", "H3": "1 O at 1.04 Å, facing 1 O at 1.45 Å (O–H···O 178°)", "H4": "1 N at 1.04 Å, facing 1 O at 1.74 Å (N–H···O 168°)", "H7 and H12": "1 O at 0.97 to 0.98 Å, facing 1 O at 1.82 to 1.91 Å (O–H···O 165 to 174°)", "H8": "1 N at 1.04 Å, facing 1 O at 1.77 Å (N–H···O 167°)", "H14": "1 O at 1.02 Å, facing 1 O at 1.50 Å (O–H···O 171°)", "Co": "6 O (2 at 2.06, 2 at 2.07 and 2 at 2.11 Å) [CoO₆ octahedron, angles 85 to 95°]", "C1, C4 and C5": "1 H at 1.08 to 1.09 Å and 2 C at 1.39 to 1.40 Å (C–C–C 120 to 121°)", "C2": "2 C at 1.40 Å and 1 N at 1.46 Å", "C3 and C6": "3 C at 1.39 to 1.50 Å", "C7 and C8": "3 H at 1.09 to 1.10 Å and 1 C at 1.50 Å", "P1 and P2": "4 O at 1.50 to 1.64 Å", "O1 and O3": "1 P at 1.50 Å and 1 Co at 2.06 to 2.07 Å (P–O–Co 134°)", "O2": "1 H at 1.45 Å (bonded to another atom) and 1 P at 1.51 Å", "O4 and O6": "1 H at 1.02 to 1.04 Å and 1 P at 1.55 to 1.57 Å", "O5": "2 H at 0.97 and 0.98 Å (107° apart) and 1 Co at 2.11 Å", "O7": "2 P at 1.62 and 1.64 Å (127° apart)", "O8": "1 P at 1.50 Å"}, "lowest_mixture_of_other_formulas": [{"formula": "(NH4)2Co(H2P2O7)2·2H2O", "space_group": "P-1", "share_of_atoms": 0.549, "formation_energy_eV_per_atom": -1.466, "structure_is_from": "the Materials Project"}, {"formula": "CH4", "space_group": "I-43m", "share_of_atoms": 0.282, "formation_energy_eV_per_atom": -0.258, "structure_is_from": "the Materials Project"}, {"formula": "C", "share_of_atoms": 0.169}], "energy_above_that_mixture_meV_per_atom": 71}, "measured": ["The calculation began from the structure of COD 2239479 (Saad et al., Acta Crystallographica E, 2014, doi:10.1107/S1600536814002530)."], "notes_on_the_results": {"notes": ["DFT reaches this structure both by itself and after a learned potential has taken the relaxation's first steps. No distortion of lower symmetry was looked for, except any that an order of spins or orbitals brings, so the crystal may be unstable against one.", "Another state ties with parallel spins, which are shown by convention.", "Through its 6 O, Co shares corners with 4 P. Through its 4 O, each P shares corners with 1 Co and 1 P (P–O–P 127°). That count leaves out N and C.", "The strongest bonds, judged by their lengths, form separate CoH₈P₄O₁₆ and C₈H₁₂N groups, and the shortest contact between those is H–O at 1.45 Å. That joins two of one kind of part, and not parts of different kinds. Between atoms other than H it is O–O at 2.49 Å.", "The formation energy is relative to N₂ molecules, H₂ molecules, ferromagnetic fcc Co (lower in r²SCAN+rVV10 than its usual form), graphite, black P (measured enthalpies usually start from red P or else from white P, which lies higher) and O₂ molecules.", "The magnetic order is undecided, since the lowest states are too close to rank with confidence. The spins lie 7.2 Å or more apart and hardly couple, so they would be paramagnetic at all but the lowest temperatures.", "The band gap is direct, at the zone-boundary point k = (0, 0.5, 0.5). Both edges of the gap belong to the minority spin. The conduction bands are as low at the zone-boundary point k = (0.5, 0.5, 0.5), to within 0.01 eV. Here k is in the reciprocal axes of the conventional cell."]}, "run_times": {"relaxation_and_ground_state": ["The learned potential PET-OMat, first guess at the structure, which DFT may not use (71 atoms): 35 s on 4 vCPUs (Intel Xeon).", "r²SCAN+rVV10 single point, 19 runs: from 7 s (71 atoms, 18 k-points, light settings) to 3.5 min (71 atoms, 96 k-points, spin-polarised) on 16 vCPUs, summing to 11 min.", "r²SCAN+rVV10 relaxation, 9 runs (spin-polarised): from 28 s (71 atoms, 18 k-points, 2 steps) to 2.8 min (142 atoms, 48 k-points, 2 steps) on 16 vCPUs, summing to 15 min.", "r²SCAN+rVV10 single point with band energies, 2 runs (71 atoms, 96 k-points, spin-polarised): 2.0 min (bands at 72 k-points) and 2.1 min (bands at 46 k-points) on 16 vCPUs (AMD EPYC).", "Together these used 7.9 vCPU-hours."]}}